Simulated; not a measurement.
{"formula": "BaV2TeO8", "space_group": "P2_1/c", "property": "refractive index and optical absorption", "method": {"name": "r²SCAN by independent particles, moved to HSE06's gap, without excitons, local fields, phonons or spin–orbit coupling", "program": "dft", "known_error": "In our tests on 54 crystals with direct gaps over 1.2 eV, it missed the refractive index measured below the gap by 3% on average, while Abbe numbers were about a quarter too high, and absorption near the edge was often only half the measured."}, "notes": ["If p, d or f levels of Te form a band edge, spin–orbit coupling mixes them, which can brighten a weak or forbidden transition, though not one that parity forbids, and can shrink the spread between polarisations.", "The onsets share the error of HSE06's gap. In our tests on 25 oxides of early transition metals to which it gave 2 to 4 eV, HSE06 missed the measured gap, mostly an edge of absorption, by 0.4 eV on average, and was usually too wide.", "The remaining notes are on the crystal's structure and ground state.", "In our tests on thirteen oxides of pentavalent V, the gap in r²SCAN was from 13% narrower than the measured one to 30% wider, and more often wider."], "structure": {"cell": {"a": 9.675, "b": 5.625, "c": 14.302, "beta": 111.8}, "sites": [["Ba", "4e", 0.2533, 0.1867, 0.161], ["V", "4e", 0.0185, 0.1508, 0.3649], ["V", "4e", 0.494, 0.1595, 0.4124], ["Te", "4e", 0.2161, 0.6666, 0.4079], ["O", "4e", 0.0674, 0.1277, 0.2662], ["O", "4e", 0.0749, 0.6202, 0.937], ["O", "4e", 0.1043, 0.0994, 0.941], ["O", "4e", 0.1638, 0.6712, 0.1733], ["O", "4e", 0.3457, 0.6126, 0.5439], ["O", "4e", 0.3626, 0.1372, 0.8595], ["O", "4e", 0.3737, 0.543, 0.9543], ["O", "4e", 0.487, -0.0103, 0.6807]], "relaxed_in": "r²SCAN", "starting_structure": "a measured one from the Crystallography Open Database"}, "values": {"refractive_index_at_long_wavelengths": 2.06, "electronic_permittivity": 4.25, "refractive_index_at_589_nm": 2.13, "refractive_index_at_589_nm_by_polarisation": {"at 6° from c": 2.05, "along b": 2.15, "nearly perpendicular to the bc plane": 2.18}, "birefringence_at_long_wavelengths": 0.116, "birefringence_at_589_nm": 0.137, "abbe_number": 22, "onset_of_direct_absorption_at_1_per_μm_eV": 4.04, "onset_above_band_gap_eV": 0.16, "onset_of_direct_absorption_at_10_per_μm_eV": 4.24, "direct_absorption_at_589_nm_per_μm": 0, "efficiency_of_an_ideal_solar_cell_0.5_μm_thick_by_direct_absorption_percent": 0.0}, "ground_state": {"method": "r²SCAN", "program": "dft", "energy_above_hull_meV_per_atom": 3, "magnetic_order": "none"}, "notes_on_the_results": {"notes": ["Every transition is moved up by 1.05 eV, which makes the least direct gap 3.96 eV, as in HSE06. The band gap in HSE06 is 3.88 eV, and without phonons nothing is absorbed between the two.", "The transition across r²SCAN's least direct gap, at Γ, is forbidden or nearly so: its Kane energy 2|p|²/m is under 0.01 eV. The first transition at that point whose mean Kane energy is 1 eV or more lies 0.78 eV higher.", "Some polarisation reaches 1 per μm at 4.01 eV, and at 4.27 eV all of them do, a spread of 0.26 eV. The first polarisation lies nearly perpendicular to the bc plane and the last at 4° from c, 89° apart.", "Up to 11 eV, the mean ε₂, smoothed, has a peak of 5.7 at 8.2 eV."]}, "run_times": {"this_property": ["HSE06 single point with band energies (48 atoms, 12 k-points, bands at 7 k-points): 71 s on 32 vCPUs (AMD EPYC).", "r²SCAN single point with independent-particle optics, 2 runs (48 atoms, 30 k-points): 44 s (1 k-point for the optics, 137 empty bands) and 17 min (210 empty bands) on 16 vCPUs (AMD EPYC).", "Together these used 5.3 vCPU-hours."]}}